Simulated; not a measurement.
{"formula": "ZrNi3P2", "space_group": "C2/m", "property": "relaxed structure and formation energy", "method": {"name": "r²SCAN", "program": "dft", "known_error": "On compounds other than oxides and halides in our tests, it missed measured formation enthalpies by 0.06 eV per atom and volumes by 1.6% on average. Its competing phases and elements may have used any of our builds. Put on one zero, their energies agreed within 0.13 meV per atom in nine of ten, but about one magnetic run in fifty ended in another state."}, "notes": ["A learned potential took the relaxation's first steps, and DFT finished it. No distortion of lower symmetry was looked for, except any that an order of spins or orbitals brings, so the crystal may be unstable against one.", "The hull is built from a list of measured and predicted phases of these elements, in the same method. Most of those were relaxed by a learned potential and then loosely by DFT, which in a few left the potential's cell as it was.", "In our tests the cohesive energies of 22 transition metals missed by 0.4 eV per atom on average, and a compound carries its elements' errors in proportion.", "The states at the Fermi level are averaged over about 0.1 eV.", "A label such as Zr1 counts that element's sites, in the structure's order.", "The formation energy is relative to ω-Zr (lower in r²SCAN than its usual form), ferromagnetic fcc Ni and black P (measured enthalpies usually start from red P or else from white P, which lies higher).", "Our list of phases has no other structure of this formula, so none was compared."], "values": {"formation_energy_eV_per_atom": -0.915, "energy_above_hull_meV_per_atom": 47, "cohesive_energy_eV_per_atom": 5.32, "band_gap_eV": 0.0, "states_at_fermi_level_per_eV_per_atom": 0.48, "unenhanced_sommerfeld_coefficient_mJ_per_K2_per_mol_of_atoms": 1.13, "density_g_per_cm3": 7.27, "volume_Å3_per_atom": 12.53, "magnetic_order": "none", "dimensions_of_bonding": 3, "is_polar": false, "nearest_neighbours_Å": {"Ni–P": 2.14, "Zr–P": 2.74, "Zr–Ni": 2.75}, "neighbours": {"Zr1": "6 P (4 at 2.74 and 2 at 2.81 Å), 10 Ni (4 at 2.88, 2 at 2.90 and 4 at 3.23 Å) and 2 Zr at 3.60 Å [ZrP₆ octahedron, angles 82 to 98°]", "Zr2": "11 Ni at 2.75 to 3.31 Å, 6 P (2 at 2.75, 2 at 2.77 and 2 at 2.90 Å) and 2 Zr at 3.60 Å [ZrP₆ trigonal prism; 2 more P at 3.68 to 3.76 Å]", "Ni1": "4 P (2 at 2.17 and 2 at 2.50 Å, the nearest two 180° apart), 4 Ni at 2.49 Å and 4 Zr at 3.03 Å", "Ni2": "4 P (2 at 2.25 and 2 at 2.38 Å), 5 Ni (1 at 2.48, 2 at 2.49 and 2 at 2.63 Å) and 3 Zr (1 at 2.75, 1 at 2.90 and 1 at 3.20 Å)", "Ni3": "4 P (1 at 2.14, 1 at 2.25 and 2 at 2.29 Å), 5 Ni (1 at 2.48, 2 at 2.54 and 2 at 2.61 Å) and 3 Zr (2 at 2.90 and 1 at 3.13 Å) [NiP₄ tetrahedron, angles 104 to 117°]", "Ni4": "4 P (2 at 2.24 and 2 at 2.30 Å), 3 Ni (1 at 2.46 and 2 at 2.71 Å) and 5 Zr (2 at 2.94, 2 at 3.23 and 1 at 3.31 Å) [NiP₄ tetrahedron, angles 103 to 114°]", "Ni5": "4 P (1 at 2.19, 2 at 2.27 and 1 at 2.38 Å), 5 Ni (1 at 2.46, 2 at 2.54 and 2 at 2.63 Å) and 3 Zr (2 at 2.88 and 1 at 3.09 Å)", "P1": "6 Ni at 2.24 to 2.30 Å and 3 Zr (1 at 2.81 and 2 at 2.90 Å)", "P2": "7 Ni at 2.14 to 2.38 Å and 2 Zr at 2.77 Å", "P3": "5 Ni at 2.24 to 2.50 Å and 4 Zr (2 at 2.74 and 2 at 2.75 Å)"}, "lowest_mixture_of_other_formulas": [{"formula": "Zr6Ni20P13", "space_group": "P-6", "share_of_atoms": 0.929, "formation_energy_eV_per_atom": -0.939, "structure_is_from": "the Materials Project"}, {"formula": "ZrNiP", "space_group": "P6_3/mmc", "share_of_atoms": 0.071, "formation_energy_eV_per_atom": -1.253, "structure_is_from": "our own calculations"}], "energy_above_that_mixture_meV_per_atom": 47}, "structure": {"cell": {"a": 14.588, "b": 3.599, "c": 8.933, "beta": 105.94}, "sites": [["Zr", "2a", 0, 0, 0], ["Zr", "4i", 0.1523, 0, 0.6993], ["Ni", "2d", 0, 0.5, 0.5], ["Ni", "4i", 0.0411, 0, 0.3363], ["Ni", "4i", 0.2175, 0, 0.393], ["Ni", "4i", 0.3224, 0, 0.0321], ["Ni", "4i", 0.3725, 0, 0.7907], ["P", "4i", 0.1983, 0, 0.1343], ["P", "4i", 0.3601, 0, 0.5409], ["P", "4i", 0.4645, 0, 0.2093]], "relaxed_in": "r²SCAN", "before_relaxation": {"source": "a calculated one from the Alexandria database", "space_group": "C2/m", "cell": {"a": 14.724, "b": 3.618, "c": 9.005, "beta": 105.92}, "sites": [["Zr", "2a", 0, 0, 0], ["Zr", "4i", 0.1519, 0, 0.6999], ["Ni", "2d", 0, 0.5, 0.5], ["Ni", "4i", 0.0413, 0, 0.3368], ["Ni", "4i", 0.2178, 0, 0.3933], ["Ni", "4i", 0.3221, 0, 0.0315], ["Ni", "4i", 0.3728, 0, 0.7907], ["P", "4i", 0.1984, 0, 0.1345], ["P", "4i", 0.3604, 0, 0.5405], ["P", "4i", 0.4641, 0, 0.2082]]}}, "notes_on_the_results": {"notes": ["Through its 6 P, Zr1 shares edges with 4 Zr and 10 Ni, and corners with 8 Zr (Zr–P–Zr 139 to 152°) and 12 Ni. Through its 6 P, Zr2 shares faces with 2 Zr, edges with 1 Zr and 11 Ni, and corners with 4 Zr (Zr–P–Zr 139 to 152°) and 14 Ni. Through its 4 P, each Ni shares edges with 3 to 5 Zr and 3 to 7 Ni, and corners with 3 to 6 Zr and 6 to 13 Ni (Ni–P–Ni 103 to 145°).", "The relaxed crystal is itself among the listed phases, one from Alexandria.", "No lower state came from starting with parallel or opposed spins."]}, "run_times": {"relaxation_and_ground_state": ["The learned potential PET-OMat, first guess at the structure, which DFT may not use (18 atoms): 9 s on 4 vCPUs (Intel Xeon).", "r²SCAN single point, 7 runs (18 atoms, spin-polarised): from 31 s to 79 s (both of those: 144 k-points, light settings) on 4 vCPUs, summing to 6.5 min.", "r²SCAN single point, 4 runs (18 atoms): from 8 s (144 k-points, spin-polarised, light settings) to 40 s (432 k-points) on 16 vCPUs, summing to 91 s.", "r²SCAN relaxation (18 atoms, 192 k-points, 5 steps): 20 s on 16 vCPUs (AMD EPYC).", "r²SCAN single point with band energies (18 atoms, 240 k-points, bands at 282 k-points): 19 s on 16 vCPUs (AMD EPYC).", "Together these used 61 vCPU-minutes."]}}